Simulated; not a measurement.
{"formula": "Ti3SiC", "space_group": "Cmcm", "property": "Bader charges", "method": {"name": "r²SCAN, with Bader's analysis of the density", "program": "our DFT code", "known_error": "In our tests on over 100 crystals, our DFT code's and VASP's mean charges of an element differed by 0.01 e in the median, and by about 0.3 e at most, in perchlorates, where our DFT code's match a calculation with all the electrons."}, "notes": ["Sites are numbered by element in the order of the structure's list, and are given only where an element's atoms differ by 0.05 e or more.", "A Bader charge is not an oxidation state: in a salt it's usually smaller, and in an alloy it also counts how the atoms share the space.", "Our own script averages the atoms' charges, and gives any maximum of the density on a bond between two like atoms of a non-metal or metalloid to those atoms.", "Electrons between the atoms, as in an electride, count as an atom's unless the density has a maximum there."], "caution": "The crystal's structure or ground state is in some doubt; see the notes after the results.", "structure": {"cell": {"a": 3.15, "b": 10.431, "c": 8.227}, "sites": [["Ti", "4c", 0, 0.0488, 0.25], ["Ti", "8f", 0, 0.3695, 0.0457], ["Si", "4c", 0, 0.7493, 0.25], ["C", "4a", 0, 0, 0]], "relaxed_in": "r²SCAN", "starting_structure": "a calculated one from the Alexandria database"}, "values": {"mean_charges_e": {"Ti": 1.32, "Si": -1.83, "C": -2.12}, "charges_of_unlike_sites_e": {"Ti1": 1.27, "Ti2": 1.34}, "mean_basin_volumes_Å3": {"Ti": 10.5, "Si": 22.8, "C": 13.3}}, "ground_state": {"method": "r²SCAN", "program": "our DFT code", "energy_above_hull_meV_per_atom": 8, "magnetic_order": "none"}, "notes_on_the_results": {"notes": ["The remaining notes are on the crystal's structure and ground state.", "The crystal lies 8 meV per atom above another structure of this formula, one built by analogy with a form of Ce₃SiC, in space group Pnma."]}, "run_times": {"this_property": ["Our DFT code, r²SCAN single point with Bader charges (10 atoms, 648 k-points): 27 s on 4 vCPUs (AMD EPYC)."]}}